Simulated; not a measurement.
{"formula": "LaY", "space_group": "Pmmn", "property": "orbital make-up of the electronic states", "method": {"name": "r²SCAN, with Löwdin's projections of the states", "program": "our DFT code", "known_error": "In our tests on 61 crystals, our DFT code and VASP agreed within 0.05 eV on a centre and 1 point on a share nine times in ten, but another choice of orbitals often changes a share by 10 to 60% of itself, and typically moves a centre by 0.1 eV, or by 0.3 for an early metal's d and 0.7 for a metal's p."}, "notes": ["Our DFT code projects the states on free atoms' orbitals, made orthogonal by Löwdin's method, and our own script averages over energy, so counts and shares are approximate.", "The remaining notes are on the crystal's structure and ground state.", "r²SCAN can give a metal moments that are too large, or that the real one lacks, and can choose the wrong order."], "caution": "Some of these results are doubtful; see the notes after them.", "structure": {"origin_choice": 2, "cell": {"a": 3.73, "b": 18.036, "c": 6.321}, "sites": [["La", "2a", 0.25, 0.25, 0.2501], ["La", "4e", 0.25, 0.5838, 0.5848], ["Y", "2b", 0.25, 0.75, 0.2503], ["Y", "4e", 0.25, 0.0828, 0.9177]], "relaxed_in": "r²SCAN", "starting_structure": "a calculated one from the Alexandria database"}, "values": {"filled_shells": null, "shares_at_the_fermi_level_percent": null}, "ground_state": {"method": "r²SCAN", "program": "our DFT code", "energy_above_hull_meV_per_atom": 15, "magnetic_order": "ferromagnetic", "kind_of_order_is_decided_in_this_method": false}, "notes_on_the_results": {"notes": ["A run for this analysis departs from the ground state's: a moment differs by 0.18 μB. So one of the two isn't converged, or they are in different states. For that reason its figures, which follow, don't count as the crystal's values. Filled states per atom, of the shells that this analysis covers, with their centre, and in brackets their mean energies around the 10% and the 90% mark: La 5d, 2.5 electrons at −0.98 eV (−1.93 to −0.24); La 4f, 0.1 electrons at −0.54 eV (−1.32 to −0.08); Y 4d, 1.9 electrons at −0.85 eV (−1.78 to −0.18). Energies are from the Fermi level, and states are counted down to −12 eV, or −17 for La 5d and Y 4d. A shell may have gaps between its marks, and a little weight in a distant band can pull either one far out. The d shells of La and Y are wide enough to take in part of their neighbours' states, so their counts can be too high. The f shell of La is empty in the free atom, so what is counted in it is mixed in from other states, and depends much on the projection.", "A run for this analysis departs from the ground state's: a moment differs by 0.18 μB. So one of the two isn't converged, or they are in different states. For that reason its figures, which follow, don't count as the crystal's values. States at the Fermi level, per eV and per atom of each element: La 5d 0.808, La 4f 0.106 and Y 4d 0.916. So the states there are 40% La 5d, 5% La 4f, 46% Y 4d and 9% in other orbitals. The d shells of La and Y are wide enough to take in part of their neighbours' states, so their shares can be too high. The f shell of La is empty in the free atom, so its share depends much on the projection. All the states, of both spins, per eV and atom: 1.006 at the Fermi level. Below it they average 1.162 over 0.3 eV and 1.381 over 1.5 eV, and above it 1.325 and 1.678. Within 1.5 eV of the Fermi level, and averaged over about 0.1 eV, that density is highest (1.93) at +0.60 eV. It is lowest (1.01) at the Fermi level.", "The remaining notes are on the crystal's structure and ground state.", "Another structure of this formula, one from the Materials Project in space group R3m, lies 13 meV per atom below the crystal.", "The magnetic order is undecided, since the lowest states are too close to rank with confidence.", "In its magnetic order, a distortion strains the crystal by up to 0.2%, which is averaged out in the structure that is given."]}, "run_times": {"this_property": ["Our DFT code, r²SCAN single point with density of states, 2 runs (24 atoms, 6×6×6 k-mesh, 11×11×11 k-mesh for the density of states, spin-polarised): 52 to 56 min each on 16 vCPUs.", "Our DFT code, r²SCAN single point with density of states, 2 runs (24 atoms, 9×9×9 k-mesh, 11×11×11 k-mesh for the density of states, spin-polarised): 2.5 to 3.5 h each on 32 vCPUs (AMD EPYC).", "Together these used 220 vCPU-hours."]}}